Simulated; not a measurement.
{"material": "amorphous Si₅₅Al₄₅ oxynitride with 42% N", "family": "silicate glasses and oxynitrides", "design": {"base": "Si", "second": "Al", "second_percent": 45, "third": null, "third_percent": 0, "fourth": null, "fourth_percent": 0, "nitrogen": 42}, "nominal_atomic_percent": {"Al": 18.24, "N": 24.97, "O": 34.49, "Si": 22.29}, "method": "One cell of this glass, which learned potentials quenched from the melt and DFT then relaxed. One cell's values scatter about the glass's. Springs kept the hot anions from pairing. So fast a quench leaves more disorder than a real glass has, and the composition may really crystallise or unmix. VASP then calculated the cells in r²SCAN+rVV10 at one k-point, without spin. A cell counts as relaxed if no force is over 0.15 eV/Å. A learned potential proposes how the ions follow a strain or a field, and directions in which it slides are pinned. That can leave one cell's modulus a fifth too high. The moduli are Voigt's averages, an upper bound. Neighbours are counted within 1.32 times the cation's usual distance to its three nearest anions, and their means are over the cations. The mean bond length averages each kind of bond's median. The formation energy is from the elements' crystals and molecules, whose runs had their own cutoff and k-meshes, with no correction. The electrons' responses are plain r²SCAN's. The spectrum is of independent electrons on a finer mesh, with the empty bands raised by HSE06's shift. Tauc's line is fitted where α is 30,000 to 200,000 per cm, and no gap is given where it ends well below the cells' lowest transitions. The index is at 633 nm, from ε∞ in a finite field, with that spectrum's dispersion.", "check_against_measurements": {"summary": "Against measurements on dense films and bulk glasses of oxides and oxynitrides, this method's mean error, and its root-mean-square error in a change, were: density 1% low and 5% (45 cases); Young's modulus 18% low and 21% (29 cases); index 1% high and 3% (34 cases); dielectric constant κ 3% low and 37% (76 cases); Tauc gap 13% low and 23% (31 cases, and 1 with no value). Over amorphous materials of all sorts, they were 1% high and 2% for 50 bond lengths, and 1% high and 13% for 53 coordination numbers. No formation energy or thermal conductivity was compared.", "properties": {"density": {"bar": "met", "least_change_taken_as_resolved": "12%"}, "Young's modulus": {"bar": "missed, with an error in a change of 21% (23% among films), against a bar of 11% and 64% for predicting no change", "least_change_taken_as_resolved": "26%"}, "refractive index": {"bar": "missed, with an error in a change of 4.1% among films, against a bar of 3.5% and 19% for predicting no change", "least_change_taken_as_resolved": "7%"}, "dielectric constant κ": {"bar": "missed, with an error in a change of 37% (45% among films), against a bar of 15% and 90% for predicting no change", "least_change_taken_as_resolved": "45%"}, "Tauc gap": {"bar": "missed, with an error in a change of 23%, against a bar of 9% and 39% for predicting no change", "least_change_taken_as_resolved": "26%"}, "mean bond length": {"bar": "missed, with an error in a change of 2.7% among films, against a bar of 2% and 22% for predicting no change", "least_change_taken_as_resolved": "4%"}, "mean coordination number": {"bar": "missed, with an error in a change of 13% (15% among films), against a bar of 10% and 69% for predicting no change", "least_change_taken_as_resolved": "17%"}}}, "atoms_in_the_cell": {"Al": 18, "N": 24, "O": 35, "Si": 22}, "density_g_per_cm3": 2.99, "youngs_modulus_gpa": 190.184, "mean_coordination": 4.2, "mean_bond_length_angstrom": 1.772, "formation_energy_ev_per_atom": -2.242, "bulk_modulus_gpa": 128.387, "shear_modulus_gpa": 75.885, "failures": [], "structure_from_the_learned_potential": {"cubic_cell_side_angstrom": 10.363, "positions_angstrom": {"Al": [[0.878, 9.532, 2.489], [0.94, 3.788, 5.223], [7.542, 5.181, 2.747], [8.895, 5.496, 6.471], [2.253, 6.655, 1.636], [6.952, 0.721, 5.991], [5.658, 5.364, 6.026], [2.616, 0.764, 0.479], [5.838, 0.074, 3.524], [4.808, 8.402, 6.792], [8.583, 8.38, 9.482], [4.971, 7.147, 3.824], [4.409, 1.604, 8.631], [2.315, 3.991, 9.935], [5.128, 5.514, 1.652], [0.095, 7.977, 5.795], [1.721, 1.766, 7.763], [7.181, 8.089, 1.907]], "N": [[6.336, 1.694, 7.599], [7.347, 9.711, 4.638], [4.863, 5.853, 10.099], [7.316, 4.291, 6.497], [9.987, 9.755, 5.441], [2.135, 3.708, 3.818], [7.324, 3.65, 3.791], [10.023, 5.271, 7.879], [8.524, 1.724, 5.667], [0.682, 7.753, 1.829], [6.365, 6.615, 2.674], [8.211, 10.18, 8.952], [5.886, 7.27, 5.636], [6.442, 9.45, 7.044], [2.525, 7.642, 0.088], [2.356, 5.506, 8.813], [4.452, 7.684, 8.38], [5.434, 0.319, 9.579], [1.563, 4.865, 1.245], [9.258, 5.65, 2.342], [8.804, 2.666, 8.45], [9.771, 0.271, 2.788], [0.023, 3.007, 2.165], [9.605, 4.379, 5.19]], "O": [[1.969, 9.139, 3.734], [1.075, 3.124, 8.888], [3.073, 0.897, 4.512], [6.561, 4.204, 1.514], [8.39, 8.041, 0.755], [4.832, 4.99, 7.48], [0.116, 0.741, 7.841], [1.344, 9.946, 0.818], [1.157, 7.244, 6.932], [5.42, 0.902, 5.176], [3.406, 9.114, 6.056], [7.236, 7.316, 8.818], [4.445, 3.233, 5.055], [10.347, 8.37, 9.369], [0.904, 2.058, 6.051], [9.927, 1.274, 0.148], [4.247, 4.18, 2.431], [8.716, 8.221, 3.255], [4.407, 5.571, 4.679], [3.483, 1.765, 7.006], [3.908, 10.304, 1.291], [5.653, 8.239, 0.386], [9.52, 4.399, 10.328], [2.713, 1.031, 9.117], [0.28, 7.03, 4.341], [1.871, 4.687, 6.355], [8.597, 7.397, 6.163], [4.613, 9.06, 3.807], [3.784, 6.706, 2.455], [6.548, 3.921, 9.118], [7.939, 1.985, 1.646], [2.419, 2.435, 1.061], [6.414, 9.746, 1.956], [5.664, 1.676, 2.758], [4.016, 3.298, 9.38]], "Si": [[5.747, 7.293, 9.409], [1.303, 5.711, 7.471], [7.202, 8.349, 5.877], [1.029, 8.376, 0.196], [6.655, 0.153, 8.427], [9.292, 1.094, 9.038], [9.912, 3.918, 8.842], [9.997, 0.965, 6.139], [8.956, 9.755, 4.011], [3.748, 4.223, 3.953], [5.062, 4.527, 8.979], [7.251, 3.138, 7.875], [8.257, 3.396, 5.167], [1.713, 3.373, 2.229], [9.905, 7.08, 2.916], [5.302, 9.839, 0.676], [3.222, 9.621, 4.547], [6.748, 2.795, 2.431], [10.147, 4.567, 1.426], [3.325, 6.779, 9.286], [4.064, 1.746, 5.465], [9.496, 1.606, 1.722]]}}, "structure_relaxed_by_dft": {"cubic_cell_side_angstrom": 10.356, "positions_angstrom": {"Al": [[0.877, 9.523, 2.475], [0.94, 3.779, 5.224], [7.537, 5.172, 2.751], [8.886, 5.485, 6.466], [2.257, 6.658, 1.639], [6.942, 0.713, 5.993], [5.651, 5.361, 6.026], [2.616, 0.758, 0.477], [5.83, 0.082, 3.525], [4.8, 8.399, 6.789], [8.583, 8.378, 9.467], [4.965, 7.149, 3.822], [4.411, 1.601, 8.622], [2.314, 3.973, 9.931], [5.128, 5.516, 1.656], [0.104, 7.967, 5.794], [1.721, 1.761, 7.762], [7.193, 8.088, 1.91]], "N": [[6.321, 1.694, 7.601], [7.338, 9.706, 4.634], [4.858, 5.854, 10.096], [7.306, 4.282, 6.489], [9.982, 9.745, 5.444], [2.136, 3.704, 3.821], [7.306, 3.638, 3.786], [10.017, 5.271, 7.874], [8.514, 1.712, 5.661], [0.68, 7.745, 1.822], [6.371, 6.614, 2.678], [8.209, 10.175, 8.94], [5.883, 7.264, 5.632], [6.44, 9.446, 7.038], [2.527, 7.644, 0.084], [2.36, 5.492, 8.812], [4.451, 7.679, 8.376], [5.431, 0.32, 9.585], [1.565, 4.865, 1.247], [9.246, 5.646, 2.337], [8.795, 2.662, 8.438], [9.763, 0.268, 2.781], [0.025, 3.005, 2.161], [9.597, 4.369, 5.182]], "O": [[1.957, 9.137, 3.73], [1.073, 3.121, 8.877], [3.072, 0.904, 4.495], [6.549, 4.21, 1.513], [8.402, 8.068, 0.756], [4.829, 4.978, 7.476], [0.119, 0.742, 7.837], [1.335, 9.94, 0.802], [1.175, 7.239, 6.929], [5.415, 0.904, 5.172], [3.397, 9.118, 6.053], [7.237, 7.313, 8.819], [4.452, 3.239, 5.056], [10.343, 8.355, 9.344], [0.905, 2.058, 6.047], [9.922, 1.278, 0.149], [4.242, 4.184, 2.43], [8.714, 8.213, 3.262], [4.4, 5.576, 4.678], [3.478, 1.765, 6.998], [3.896, 10.284, 1.304], [5.661, 8.235, 0.391], [9.505, 4.389, 10.321], [2.714, 1.022, 9.108], [0.293, 7.021, 4.34], [1.874, 4.677, 6.356], [8.596, 7.388, 6.154], [4.608, 9.057, 3.801], [3.788, 6.709, 2.45], [6.549, 3.931, 9.116], [7.923, 1.982, 1.64], [2.417, 2.428, 1.059], [6.415, 9.74, 1.967], [5.638, 1.674, 2.744], [4.017, 3.29, 9.384]], "Si": [[5.743, 7.29, 9.404], [1.308, 5.704, 7.471], [7.199, 8.343, 5.869], [1.028, 8.365, 0.185], [6.649, 0.152, 8.43], [9.285, 1.096, 9.032], [9.9, 3.914, 8.832], [9.99, 0.961, 6.137], [8.948, 9.752, 4.013], [3.743, 4.225, 3.956], [5.058, 4.526, 8.981], [7.241, 3.137, 7.871], [8.249, 3.39, 5.158], [1.718, 3.374, 2.23], [9.904, 7.069, 2.916], [5.297, 9.833, 0.69], [3.214, 9.619, 4.539], [6.729, 2.795, 2.42], [10.142, 4.567, 1.421], [3.319, 6.776, 9.274], [4.06, 1.751, 5.458], [9.485, 1.607, 1.72]]}}, "run_times": ["melt and quench on the learned potential PET-MAD-S 1.6 (with VASP's single points, to correct its pressure), 6 runs (99 to 101 atoms): 5,156 to 11,099 s each on 4 vCPUs (AMD EPYC).", "r²SCAN+rVV10 relaxation in VASP, 6 runs (99 to 101 atoms): 136 to 396 s each on 16 vCPUs (AMD EPYC, Intel Xeon).", "r²SCAN response to a field in VASP, 4 runs (99 to 101 atoms): 322 to 1,270 s each on 16 vCPUs (AMD EPYC, Intel Xeon).", "r²SCAN+rVV10 force constants in VASP, 4 runs (99 to 101 atoms): 338 to 612 s each on 16 vCPUs (AMD EPYC, Intel Xeon).", "r²SCAN+rVV10 elastic constants in VASP, 6 runs (99 to 101 atoms): 487 to 951 s each on 16 vCPUs (AMD EPYC, Intel Xeon).", "HSE06 levels in VASP, 4 runs (99 to 101 atoms): 89 to 156 s each on 16 vCPUs (AMD EPYC).", "r²SCAN optical spectrum in VASP, 4 runs (99 to 101 atoms): 279 to 694 s each on 16 vCPUs (AMD EPYC, Intel Xeon)."]}